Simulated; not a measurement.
{"formula": "Na3Th2PaTe6", "space_group": "C2/m", "property": "orbital make-up of the electronic states", "method": {"name": "r²SCAN+rVV10, with Löwdin's projections of the states", "program": "our DFT code", "known_error": "In our tests on 61 crystals, our DFT code and VASP agreed within 0.05 eV on a centre and 1 point on a share nine times in ten, but another choice of orbitals often changes a share by 10 to 60% of itself, and typically moves a centre by 0.1 eV, or by 0.3 for an early metal's d and 0.7 for a metal's p."}, "notes": ["Our DFT code projects the states on free atoms' orbitals, made orthogonal by Löwdin's method, and our own script averages over energy, so counts and shares are approximate.", "A shell's centre is the mean energy of the middle 80% of its filled states, over all its element's atoms, and its marks are the means around their 10% and 90% points. Its count includes its share of the bonds, so a formally empty shell has one too.", "Energies are from the Fermi level, and states are counted down to −12 eV, or −17 for Th 6d, Pa 6d, Te 5s and Te 5p. A shell may have gaps between its marks, so its centre is a mean and needn't be a level. Weight in a distant band can pull a mark far out, and the centre too.", "In reality the 5f states of Pa are much changed by spin–orbit coupling and by correlation, which are left out, so their figures are only a rough guide.", "Densities of states are of both spins, and are converged to about 5%, except beside narrow peaks and in dips. Those at the Fermi level are averaged over about 0.1 eV, so beside a steep edge they take in its tail.", "The rest of the states lies in shells that aren't named, such as most elements' outer s, or in no orbital, as between the atoms. Most metals' empty p shells aren't projected on, so their neighbours' counts and shares take in part of that weight.", "The d shells of Th and Pa are wide enough to take in part of the neighbours' states, so their weight in the filled states and at the Fermi level can be too high.", "The f shell of Th is empty in the free atom, so its count is mixed in from other states, and its weight in the filled states and at the Fermi level depends much on the projection.", "These states are calculated without spin–orbit coupling, which would split Te 5p, Th 5f and Th 6d.", "The remaining notes are on the crystal's structure and ground state.", "Few compounds of Pa have been made, so a missing competing phase is likelier than usual.", "A partly filled 5f shell has several states in r²SCAN, and a calculation can end in one that is up to 0.1 eV per atom above the lowest, with another gap and another ranking of the magnetic orders. In our tests, r²SCAN's volumes for metals with moments on uranium, plutonium or americium ran from 6% too small to 15% too large.", "The ground state's moments on protactinium are the spins alone, without the orbital moments that spin–orbit coupling brings. The real moments on protactinium, and their order, may be quite different, and in many such metals they vanish.", "DFT can miss strong correlation in the 5f bands of protactinium, so the real states at the Fermi level may be quite different.", "r²SCAN+rVV10 can give a metal moments that are too large, or that the real one lacks, and can choose the wrong order."], "caution": "The crystal's structure or ground state is in some doubt; see the notes after the results.", "values": {"filled_shells": {"Th 6d": {"electrons_per_atom": 2.7, "centre_eV": null, "lower_mark_eV": null, "upper_mark_eV": -0.2}, "Th 5f": {"electrons_per_atom": 0.5, "centre_eV": -2.37, "lower_mark_eV": -4.9, "upper_mark_eV": -0.2}, "Pa 6d": {"electrons_per_atom": 2.6, "centre_eV": null, "lower_mark_eV": null, "upper_mark_eV": -0.3}, "Pa 5f": {"electrons_per_atom": 1.9, "centre_eV": -0.67, "lower_mark_eV": -3.0, "upper_mark_eV": -0.1}, "Te 5s": {"electrons_per_atom": 1.7, "centre_eV": -11.72, "lower_mark_eV": -12.1, "upper_mark_eV": -10.8}, "Te 5p": {"electrons_per_atom": 4.6, "centre_eV": -3.37, "lower_mark_eV": -4.6, "upper_mark_eV": -2.4}}, "states_at_the_fermi_level_per_eV_per_atom": 0.35, "mean_states_per_eV_per_atom_in_ranges_from_the_fermi_level": {"−1.5 to 0 eV": 0.22, "−0.3 to 0 eV": 0.6, "0 to 0.3 eV": 0.41, "0 to 1.5 eV": 1.28}, "shares_at_the_fermi_level_percent": {"Th 6d": 42, "Pa 5f": 20, "Pa 6d": 15, "Te 5p": 10, "Th 5f": 8, "the rest": 6}, "states_at_the_fermi_level_per_eV_per_atom_of_its_element": {"Th 6d": 0.87, "Th 5f": 0.16, "Pa 6d": 0.62, "Pa 5f": 0.83, "Te 5s": 0.003, "Te 5p": 0.066}}, "structure": {"cell": {"a": 7.711, "b": 12.821, "c": 8.086, "beta": 106.97}, "sites": [["Na", "2a", 0, 0, 0], ["Na", "4g", 0, 0.3356, 0], ["Th", "4h", 0, 0.1765, 0.5], ["Pa", "2d", 0, 0.5, 0.5], ["Te", "4i", 0.2431, 0, 0.7387], ["Te", "8j", 0.2545, 0.3358, 0.7529]], "relaxed_in": "r²SCAN+rVV10", "starting_structure": "a calculated one from the Alexandria database"}, "ground_state": {"method": "r²SCAN+rVV10", "program": "our DFT code", "energy_above_hull_meV_per_atom": 55, "magnetic_order": "antiferromagnetic"}, "notes_on_the_results": {"notes": ["Part of Th 6d lies far down, among the s bands, which pull its lower mark down to −9.1 eV, and can pull its centre too, which comes out at −3.29 eV, so neither is given as a value.", "Part of Pa 6d lies far down, among the s bands, which pull its lower mark down to −9.9 eV, and can pull its centre too, which comes out at −3.45 eV, so neither is given as a value.", "Within 1.5 eV of the Fermi level the density of states, per eV and atom and averaged over about 0.1 eV, is highest (3.95) at the upper end of that range. Unaveraged, it is under 0.002, as in a gap or a very light band, from about −1.83 to −0.73 eV.", "The remaining notes are on the crystal's structure and ground state.", "Against the structure on which the magnetic orders were first compared, the lowest one's relaxation strains the crystal by up to 1.9% and shifts atoms by up to 0.06 Å.", "Spin–orbit coupling takes the ground state's density of states at the Fermi level from 0.35 to 0.42 per eV per atom."]}, "run_times": {"this_property": ["Our DFT code, r²SCAN+rVV10 single point with density of states (24 atoms, 80 k-points, 441-point k-mesh for the density of states, spin-polarised): 5.7 min on 16 vCPUs (Intel Xeon)."]}}